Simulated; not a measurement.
{"formula": "La2SnAs", "space_group": "Cmcm", "property": "electric field gradients and quadrupole couplings", "method": {"name": "r²SCAN+rVV10", "program": "dft", "known_error": "In our tests on 74 crystals, 83 quadrupole couplings of various elements lay typically 10% from the measured ones, and within 25% four times in five, though small ones can be far off."}, "notes": ["The gradients are for atoms at rest. Vzz is the tensor's principal value of largest size. A coupling is the size of eQVzz/h, for the isotope's tabulated quadrupole moment Q (Stone, IAEA, INDC(NDS)-0833, 2021). A site's number counts its element's sites in the structure's order.", "Spin–orbit coupling is left out, which can move the gradients at and beside Sn. In our tests it moved some heavy elements' by next to nothing, and Bi's in Bi₂Se₃ by over half."], "caution": "Some of these results are doubtful; see the notes after them.", "values": {"sites": {"La1": {"Vzz_1e21_V_per_m2": 2.83, "asymmetry": 0.97, "isotope": "139La", "quadrupole_coupling_size_MHz": 14.1, "highest_NQR_line_MHz": 2.72}, "La2": {"Vzz_1e21_V_per_m2": 2.39, "asymmetry": 0.25, "isotope": "139La", "quadrupole_coupling_size_MHz": 11.9, "highest_NQR_line_MHz": 2.53}, "Sn": {"Vzz_1e21_V_per_m2": -19.6, "asymmetry": 0.01}, "As": {"Vzz_1e21_V_per_m2": -5.02, "asymmetry": 0.06, "Vzz_axis": "along b (towards a neighbouring La)", "isotope": "75As", "quadrupole_coupling_size_MHz": 37.7, "highest_NQR_line_MHz": 18.9}}}, "structure": {"cell": {"a": 4.58, "b": 24.538, "c": 4.388}, "sites": [["La", "4c", 0, 0.0689, 0.25], ["La", "4c", 0, 0.3111, 0.25], ["Sn", "4c", 0, 0.458, 0.25], ["As", "4c", 0, 0.1892, 0.25]], "relaxed_in": "r²SCAN+rVV10", "starting_structure": "a calculated one from the Alexandria database"}, "ground_state": {"method": "r²SCAN+rVV10", "program": "dft", "energy_above_hull_meV_per_atom": 20, "magnetic_order": "none"}, "notes_on_the_results": {"notes": ["By Löwdin's projections, As's p orbital along the axis of Vzz holds 1.32 electrons, and the two across it 1.32 each on average. These counts move charge from anions to cations, so they compare only between sites with like neighbours, and to about 0.03 electron. In our tests an imbalance of under 0.2 electron followed the gradient poorly.", "At La1, La2 and Sn, a coarser mesh of k-points may change the gradient by up to a quarter, or by 0.04 × 10²¹ V/m² where it is small.", "Where the asymmetry is near 1, Vzz's sign and axis say little."]}, "run_times": {"this_property": ["r²SCAN+rVV10 single point with electric field gradients, 2 runs (8 atoms): 18 s (800 k-points) and 27 s (1,728 k-points) on 16 vCPUs (AMD EPYC).", "r²SCAN+rVV10 single point (8 atoms, 336 k-points): 55 s on 4 vCPUs (AMD EPYC).", "Together these used 16 vCPU-minutes."]}}